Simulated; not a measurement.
{"formula": "LaNi2SbAs", "space_group": "P4/nmm", "property": "electric field gradients and quadrupole couplings", "method": {"name": "r²SCAN", "program": "our DFT code", "known_error": "In our tests on 74 crystals, 83 quadrupole couplings of various elements lay typically 10% from the measured ones, and within 25% four times in five, though small ones can be far off."}, "notes": ["The gradients are for atoms at rest. Vzz is the tensor's principal value of largest size. A coupling is the size of eQVzz/h, for the isotope's tabulated quadrupole moment Q (Stone, IAEA, INDC(NDS)-0833, 2021). A site's number counts its element's sites in the structure's order.", "Spin–orbit coupling is left out, which can move the gradients at and beside Sb. In our tests it moved some heavy elements' by next to nothing, and Bi's in Bi₂Se₃ by over half."], "caution": "Some of these results are doubtful; see the notes after them.", "structure": {"origin_choice": 2, "cell": {"a": 4.393, "c": 9.692}, "sites": [["La", "2c", 0.25, 0.25, 0.2606], ["Ni", "2a", 0.75, 0.25, 0], ["Ni", "2c", 0.25, 0.25, 0.6007], ["Sb", "2c", 0.25, 0.25, 0.8673], ["As", "2b", 0.75, 0.25, 0.5]], "relaxed_in": "r²SCAN", "starting_structure": "a calculated one from the Open Quantum Materials Database"}, "values": {"sites": {"La": {"Vzz_1e21_V_per_m2": -2.16, "asymmetry": 0.0, "isotope": "139La", "quadrupole_coupling_size_MHz": 10.7, "highest_NQR_line_MHz": 2.3}, "Ni1": {"Vzz_1e21_V_per_m2": 0.04, "asymmetry": 0.0, "isotope": "61Ni", "quadrupole_coupling_size_MHz": 0.169, "highest_NQR_line_MHz": 0.085}, "Ni2": {"Vzz_1e21_V_per_m2": -0.69, "asymmetry": 0.0, "isotope": "61Ni", "quadrupole_coupling_size_MHz": 2.7, "highest_NQR_line_MHz": 1.35}, "Sb": {"Vzz_1e21_V_per_m2": 3.71, "asymmetry": 0.0, "isotope": "121Sb", "quadrupole_coupling_size_MHz": 48.8, "highest_NQR_line_MHz": 14.6}, "As": {"Vzz_1e21_V_per_m2": -9.76, "asymmetry": 0.0, "Vzz_axis": "along c", "isotope": "75As", "quadrupole_coupling_size_MHz": 73.4, "highest_NQR_line_MHz": 36.7}}}, "ground_state": {"method": "r²SCAN", "program": "our DFT code", "energy_above_hull_meV_per_atom": 0, "magnetic_order": "none"}, "notes_on_the_results": {"notes": ["By Löwdin's projections, As's p orbital along the axis of Vzz holds 1.33 electrons, and the two across it 1.17 each on average. These counts move charge from anions to cations, so they compare only between sites with like neighbours, and to about 0.03 electron. In our tests an imbalance of under 0.2 electron followed the gradient poorly.", "The gradient at Ni1 and Ni2 is less sure than the known error says. In our repeats of gradients over 0.3 × 10²¹ V/m² that passed our other checks, our DFT code's and VASP's sizes differed by over a quarter at 17 of 48 sites of Ni and 12 of 44 of Ir, against 4% of all others.", "At La, Ni1, Ni2 and Sb, a coarser mesh of k-points may change the gradient by up to a quarter, or by 0.04 × 10²¹ V/m² where it is small."]}, "run_times": {"this_property": ["Our DFT code, r²SCAN single point with electric field gradients (10 atoms, 2,028 k-points): 24 s on 16 vCPUs (AMD EPYC).", "Our DFT code, r²SCAN single point with electric field gradients (10 atoms, 1,000 k-points): 46 s on 4 vCPUs (AMD EPYC).", "Our DFT code, r²SCAN single point (10 atoms, 486 k-points): 43 s on 4 vCPUs (AMD EPYC).", "Together these used 12 vCPU-minutes."]}}